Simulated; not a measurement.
{"formula": "TeSe2O6", "space_group": "R3", "property": "orbital make-up of the electronic states", "method": {"name": "r²SCAN+rVV10, with Löwdin's projections of the states", "program": "our DFT code", "known_error": "In our tests on 61 crystals, our DFT code and VASP agreed within 0.05 eV on a centre and 1 point on a share nine times in ten, but another choice of orbitals often changes a share by 10 to 60% of itself, and typically moves a centre by 0.1 eV, or by 0.3 for an early metal's d and 0.7 for a metal's p."}, "notes": ["Our DFT code projects the states on free atoms' orbitals, made orthogonal by Löwdin's method, and our own script averages over energy, so counts and shares are approximate.", "A shell's centre is the mean energy of the middle 80% of its filled states, over all its element's atoms, and its marks are the means around their 10% and 90% points. Its count includes its share of the bonds, so a formally empty shell has one too.", "What a shell has below the lowest energy that is counted, as in the 2s bands of N, O and F, is left out, so its count can be short.", "Energies are from the valence-band top, and states are counted down to −12 eV, or −17 for Te 5s. A shell may have gaps between its marks, so its centre is a mean and needn't be a level. Weight in a distant band can pull a mark far out, and the centre too.", "The shares of the highest filled and the lowest empty state are means over any states that are degenerate with them. Those within 0.3 eV can differ, since a flatter band nearby can outweigh that state.", "The rest of the states lies in shells that aren't named, such as most elements' outer s, or in no orbital, as between the atoms.", "These states are calculated without spin–orbit coupling, which would split Se 4p and Te 5p.", "The remaining notes are on the crystal's structure and ground state.", "The gap in r²SCAN+rVV10 is typically 20 to 30% too narrow, by our tests.", "With spin–orbit coupling a gap in r²SCAN+rVV10 is usually too narrow, so it needn't be nearer the real one than the gap without."], "values": {"filled_shells": {"Te 5s": {"electrons_per_atom": 1.7, "centre_eV": -9.64, "lower_mark_eV": -14.3, "upper_mark_eV": -1.1}, "Te 5p": {"electrons_per_atom": 1.6, "centre_eV": -6.55, "lower_mark_eV": -8.7, "upper_mark_eV": -3.6}, "Se 4p": {"electrons_per_atom": 2.1, "centre_eV": -6.23, "lower_mark_eV": -8.3, "upper_mark_eV": -2.6}, "O 2p": {"electrons_per_atom": 4.7, "centre_eV": -4.14, "lower_mark_eV": -7.7, "upper_mark_eV": -2.1}}, "shares_within_0.3_eV_of_the_valence_band_top_percent": {"O 2p": 59, "Te 5s": 17, "Se 4p": 13, "Te 5p": 2, "the rest": 9}, "shares_within_0.3_eV_of_the_conduction_band_bottom_percent": {"Te 5p": 40, "Se 4p": 33, "O 2p": 10, "the rest": 17}, "shares_of_the_highest_filled_state_percent": {"O 2p": 62, "Te 5s": 18, "Se 4p": 12, "the rest": 9}, "shares_of_the_lowest_empty_state_percent": {"Te 5p": 41, "Se 4p": 34, "O 2p": 7, "the rest": 17}}, "structure": {"cell": {"a": 5.047, "c": 18.81}, "sites": [["Te", "3a", 0, 0, 0], ["Se", "3a", 0, 0, 0.2242], ["Se", "3a", 0, 0, 0.4431], ["O", "9b", 0.0334, 0.6808, 0.9293], ["O", "9b", 0.0342, 0.3524, 0.0712]], "relaxed_in": "r²SCAN+rVV10", "starting_structure": "a calculated one from the Alexandria database"}, "ground_state": {"method": "r²SCAN+rVV10", "program": "our DFT code", "energy_above_hull_meV_per_atom": 113, "magnetic_order": "none"}, "notes_on_the_results": {"notes": ["The remaining notes are on the crystal's structure and ground state.", "Another structure of this formula, one from OQMD in space group P2_1/c, whose strongest bonds, judged by their lengths, form a three-dimensional network, lies 34 meV per atom below the crystal."]}, "run_times": {"this_property": ["Our DFT code, r²SCAN+rVV10 single point with density of states (9 atoms, 6×6×6 k-mesh, 13×13×13 k-mesh for the density of states): 22 s on 16 vCPUs (AMD EPYC)."]}}